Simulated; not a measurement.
{"formula": "Ag2NiScF7", "space_group": "Imm2", "property": "phonon spectrum", "method": {"name": "harmonic phonons by finite displacements in r²SCAN+U", "program": "Our DFT code for the forces and phonopy 4.13 for the interpolation, with our own scripts for the force constants and sums", "known_error": "In our tests of r²SCAN, 11 of 136 crystals with a measured structure had an imaginary mode, and in 7 crystals whose lowest mode was at 20i to 73i cm⁻¹, VASP's lay within 9 cm⁻¹ of it."}, "notes": ["The force constants are from frozen waves at 5 distinct wavevectors, on a superlattice that is at least 14 Å across.", "The LO–TO splitting is from Born charges and ε∞ found by perturbation theory in our DFT code with PBEsol+U, on the crystal as relaxed in PBEsol+U, with a U of 6.2 eV on Ni, so the longitudinal modes and the highest frequency are less sure than the rest.", "The optical frequencies at Γ are without the shift of the longitudinal modes.", "The zone's boundary is listed only where a wave doubles the cell.", "The dispersion's lines are in the reciprocal axes of the conventional cell, and run from Γ up to the wave that doubles the primitive cell. A point with * is interpolated, which is least sure for the lowest branches, and can make a real mode imaginary. At ζ = 0 the longitudinal modes have their shift for that direction.", "A negative frequency is an imaginary one.", "Wavevectors q are in the reciprocal axes of the conventional cell. After ≡ comes the shortest equivalent one.", "The remaining notes are on the crystal's structure and ground state.", "In our tests on five chlorides and bromides, the gap in r²SCAN with a U was up to 1.5 eV too narrow. We have tested no fluoride, whose gap may be several eV too narrow.", "r²SCAN+U can choose the wrong magnetic order, or give one to a crystal that really has none."], "caution": "Some of these results are doubtful; see the notes after them.", "structure": {"cell": {"a": 7.432, "b": 10.525, "c": 7.778}, "sites": [["Ag", "4c", 0.2421, 0, 0], ["Ag", "4d", 0, 0.2658, 0.2105], ["Ni", "4c", 0.2481, 0, 0.4618], ["Sc", "4d", 0, 0.2481, 0.7148], ["F", "2a", 0, 0, 0.371], ["F", "2b", 0, 0.5, 0.0482], ["F", "4d", 0, 0.1545, 0.944], ["F", "4d", 0, 0.3487, 0.4907], ["F", "8e", 0.1978, 0.1325, 0.6392], ["F", "8e", 0.1999, 0.3666, 0.7848]], "relaxed_in": "r²SCAN+U (U = 2.4 eV on Ni)", "starting_structure": "a calculated one from the Materials Cloud three-dimensional crystals database, as copied in the data set Massive Atomic Diversity"}, "values": {"has_imaginary_modes": true, "most_imaginary_frequency_cm-1": -27, "most_imaginary_at": "q = (0, 0, 1) ≡ (0, 1, 0)", "highest_frequency_cm-1": 596, "optical_frequencies_at_gamma_cm-1": [2, 26, 26, 26, 49, 55, 59, 63, 63, 64, 68, 86, 92, 99, 106, 114, 138, 138, 142, 142, 147, 150, 154, 157, 173, 174, 175, 181, 184, 188, 192, 195, 196, 202, 205, 211, 227, 236, 251, 258, 271, 274, 289, 292, 329, 337, 354, 366, 370, 379, 399, 402, 412, 416, 433, 463, 484, 490, 501, 512, 534, 541, 561], "highest_longitudinal_frequency_at_gamma_cm-1": 584, "frequencies_at_zone_boundary_cm-1": {"q = (0, 0, 1) ≡ (0, 1, 0)": [-27, 19, 22, 35, 37, 51, 51, 59, 61, 61, 63, 82, 84, 88, 95, 96, 97, 103, 110, 121, 127, 136, 140, 143, 152, 159, 164, 169, 171, 176, 181, 204, 210, 211, 212, 222, 226, 229, 234, 235, 248, 260, 261, 267, 273, 286, 292, 300, 309, 315, 330, 354, 381, 401, 402, 421, 447, 451, 457, 467, 486, 487, 554, 557, 583, 585], "q = (1/2, 0, 1/2)": [8, 12, 26, 28, 39, 41, 43, 53, 61, 75, 76, 77, 82, 84, 89, 96, 109, 110, 111, 124, 136, 136, 141, 144, 146, 149, 153, 168, 170, 173, 182, 184, 194, 211, 214, 222, 225, 229, 234, 237, 246, 253, 259, 266, 272, 274, 286, 291, 312, 322, 358, 364, 377, 390, 421, 436, 446, 447, 456, 472, 502, 511, 513, 545, 566, 596], "q = (0, 1/2, 1/2)": [13, 19, 26, 31, 40, 40, 48, 51, 51, 58, 64, 81, 82, 87, 96, 96, 98, 111, 111, 114, 126, 138, 147, 148, 153, 163, 167, 169, 172, 178, 180, 188, 192, 192, 200, 206, 210, 229, 232, 242, 247, 250, 264, 269, 272, 280, 292, 299, 311, 340, 354, 372, 383, 384, 407, 432, 451, 456, 458, 477, 494, 509, 524, 558, 564, 568], "q = (1/2, 1/2, 0)": [19, 29, 30, 36, 44, 49, 52, 52, 60, 70, 72, 73, 82, 83, 84, 94, 100, 102, 113, 114, 135, 138, 138, 141, 154, 155, 163, 165, 171, 176, 182, 189, 191, 192, 219, 220, 227, 232, 238, 242, 245, 248, 261, 262, 275, 285, 301, 301, 305, 306, 360, 362, 392, 395, 420, 422, 438, 448, 454, 458, 499, 500, 545, 550, 575, 580]}, "dispersion_cm-1": {"(ζ, 0, 0)": {"ζ = 0": [0, 0, 0, 2, 25, 25, 26, 49, 55, 59, 63, 63, 64, 68, 85, 92, 105, 109, 114, 138, 138, 142, 143, 147, 150, 154, 157, 173, 174, 181, 182, 184, 189, 192, 195, 202, 205, 209, 227, 232, 236, 251, 258, 271, 274, 289, 291, 329, 337, 354, 370, 377, 379, 399, 402, 412, 416, 433, 484, 490, 490, 501, 534, 539, 561, 584], "ζ = 1/2*": [-16, 22, 24, 30, 39, 52, 55, 56, 62, 68, 70, 80, 81, 90, 90, 91, 92, 94, 113, 122, 127, 134, 137, 149, 152, 157, 161, 168, 172, 175, 187, 187, 197, 203, 205, 221, 226, 226, 234, 235, 251, 253, 261, 267, 273, 279, 288, 299, 313, 332, 346, 364, 387, 403, 406, 428, 440, 445, 461, 471, 475, 501, 545, 552, 569, 590], "ζ = 1": [-27, 19, 22, 35, 37, 51, 51, 59, 61, 61, 63, 82, 84, 88, 95, 96, 97, 103, 110, 121, 127, 136, 140, 143, 152, 159, 164, 169, 171, 176, 181, 204, 210, 211, 212, 222, 226, 229, 234, 235, 248, 260, 261, 267, 273, 286, 292, 300, 309, 315, 330, 354, 381, 401, 402, 421, 447, 451, 457, 467, 486, 487, 554, 557, 583, 585]}, "(0, ζ, 0)": {"ζ = 0": [0, 0, 0, 2, 25, 26, 34, 49, 55, 60, 63, 63, 64, 74, 86, 92, 99, 106, 115, 138, 142, 143, 143, 147, 150, 154, 157, 173, 175, 176, 181, 188, 192, 195, 196, 197, 202, 205, 211, 229, 236, 258, 271, 274, 283, 291, 292, 329, 339, 354, 366, 370, 380, 399, 401, 416, 417, 433, 463, 490, 501, 512, 532, 541, 561, 570], "ζ = 1/2*": [15, 20, 31, 35, 36, 46, 46, 55, 55, 61, 64, 68, 72, 75, 90, 97, 106, 107, 110, 119, 136, 138, 140, 146, 150, 151, 167, 168, 170, 173, 188, 191, 193, 202, 203, 208, 212, 226, 232, 236, 239, 251, 264, 264, 278, 289, 297, 312, 330, 342, 351, 352, 386, 390, 410, 411, 438, 442, 465, 478, 479, 504, 544, 559, 566, 578], "ζ = 1": [-27, 19, 22, 35, 37, 51, 51, 59, 61, 61, 63, 82, 84, 88, 95, 96, 97, 103, 110, 121, 127, 136, 140, 143, 152, 159, 164, 169, 171, 176, 181, 204, 210, 211, 212, 222, 226, 229, 234, 235, 248, 260, 261, 267, 273, 286, 292, 300, 309, 315, 330, 354, 381, 401, 402, 421, 447, 451, 457, 467, 486, 487, 554, 557, 583, 585]}, "(0, 0, ζ)": {"ζ = 0": [0, 0, 0, 2, 25, 25, 27, 55, 57, 59, 63, 63, 64, 68, 85, 99, 101, 106, 114, 138, 138, 142, 145, 147, 150, 157, 165, 173, 174, 175, 181, 184, 188, 192, 195, 196, 205, 211, 214, 227, 237, 251, 260, 271, 274, 289, 291, 329, 337, 366, 367, 370, 379, 399, 401, 412, 433, 463, 470, 484, 501, 512, 534, 534, 541, 563], "ζ = 1/2*": [12, 18, 25, 34, 38, 43, 44, 48, 60, 60, 61, 71, 91, 93, 95, 100, 102, 107, 109, 111, 126, 138, 139, 148, 149, 158, 164, 174, 176, 177, 185, 187, 187, 207, 207, 212, 217, 228, 233, 234, 235, 248, 257, 260, 267, 269, 295, 323, 324, 343, 355, 355, 376, 395, 411, 421, 445, 458, 476, 478, 494, 494, 537, 546, 566, 569], "ζ = 1": [-27, 19, 22, 35, 37, 51, 51, 59, 61, 61, 63, 82, 84, 88, 95, 96, 97, 103, 110, 121, 127, 136, 140, 143, 152, 159, 164, 169, 171, 176, 181, 204, 210, 211, 212, 222, 226, 229, 234, 235, 248, 260, 261, 267, 273, 286, 292, 300, 309, 315, 330, 354, 381, 401, 402, 421, 447, 451, 457, 467, 486, 487, 554, 557, 583, 585]}}, "density_of_states": {"bin_width_cm-1": 40, "percent_of_modes": [7, 12, 11, 10, 11, 10, 8, 5, 4, 4, 4, 5, 3, 3, 3], "percent_imaginary": 0.3}, "mean_frequency_cm-1": null, "zero_point_energy_meV_per_atom": null, "vibrational_entropy_J_per_K_mol_atoms": null, "isochoric_heat_capacity_J_per_K_mol_atoms": null}, "ground_state": {"method": "r²SCAN+U", "program": "our DFT code", "energy_above_hull_meV_per_atom": 13, "magnetic_order": "antiferromagnetic"}, "notes_on_the_results": {"notes": ["There are imaginary modes at 1 of the 5 wavevectors that were calculated. The lowest calculated mode is 27i cm⁻¹ at the zone-boundary point q = (0, 0, 1) ≡ (0, 1, 0). It has 71% of its kinetic energy on Ag and 26% on F, and moves the atoms mostly along b. So the crystal would distort at 0 K, unless zero-point motion prevents it. Heat can make such a structure stable, which harmonic phonons can't show.", "The sums over the modes don't count as values, since they need every mode to be real. With every imaginary mode, which is 0.3% of all, taken as a real one of the same size, the sums over the zone give a mean frequency of 230 cm⁻¹, a zero-point energy of 42.8 meV per atom, and at 298 K an entropy of 31.6 and a heat capacity of 21.9 J/(K·mol of atoms).", "The forces are those of its calculated antiferromagnetic order at 0 K."]}, "run_times": {"this_property": ["Our DFT code, r²SCAN+U single point, 170 runs (spin-polarised): from 57 s (22 atoms, 128 k-points) to 6.4 min (44 atoms, 64 k-points) on 16 vCPUs, summing to 7.0 h.", "Our DFT code, PBEsol+U single point (22 atoms, 3×3×3 k-mesh, spin-polarised): 32 s on 4 vCPUs (AMD EPYC).", "Our DFT code, PBEsol+U single point (22 atoms, 5×5×5 k-mesh, spin-polarised): 35 s on 16 vCPUs (AMD EPYC).", "Our DFT code, PBEsol+U relaxation (22 atoms, 3×3×3 k-mesh, spin-polarised, 5 steps): 19 s on 16 vCPUs (AMD EPYC).", "Our DFT code, PBEsol+U single point with band energies, 2 runs (22 atoms, 5×5×5 k-mesh, spin-polarised): 42 s (bands at 15 k-points) and 51 s (bands at 78 k-points) on 16 vCPUs (AMD EPYC).", "Our DFT code, PBEsol+U DFPT permittivity and Born charges with their ground state (22 atoms, 48 k-points, 96-point k-mesh for the field's response in a reduced basis, spin-polarised): 6.5 min on 16 vCPUs (AMD EPYC).", "phonopy, phonon spectrum and thermal properties from given force constants (22 atoms): 7 s on 4 vCPUs (AMD EPYC).", "phonopy, phonon density of states from given force constants (22 atoms): 3 s on 4 vCPUs (AMD EPYC).", "phonopy, phonon dispersion from given force constants (22 atoms): 2 s on 4 vCPUs (AMD EPYC).", "Together these used 115 vCPU-hours."]}}